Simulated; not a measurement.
{"formula": "Ca3Zn6Sn5", "space_group": "Pmmn", "property": "electric field gradients and quadrupole couplings", "method": {"name": "r²SCAN", "program": "dft", "known_error": "In our tests on 74 crystals, 83 quadrupole couplings of various elements lay typically 10% from the measured ones, and within 25% four times in five, though small ones can be far off."}, "notes": ["Spin–orbit coupling is left out, which can move the gradients at and beside Sn. In our tests it moved some heavy elements' by next to nothing, and Bi's in Bi₂Se₃ by over half.", "The remaining notes are on the crystal's structure and ground state.", "r²SCAN puts grey tin, the reference for Sn, about 0.1 eV per atom too far below white tin, the metal (against the real difference in Mehl et al., arXiv:2010.07168). So a metal's formation energy can be about 0.1 eV too high for each Sn atom, as our fit to measured intermetallics also finds, with a wide scatter. That changes its energy above the hull only where elemental Sn is a competing phase."], "caution": "Some of these results are doubtful; see the notes after them.", "values": {"sites": null}, "structure": {"origin_choice": 2, "cell": {"a": 4.341, "b": 12.97, "c": 11.199}, "sites": [["Ca", "2a", 0.25, 0.25, 0.2473], ["Ca", "4e", 0.25, 0.5761, 0.2498], ["Zn", "2b", 0.25, 0.75, 0.0015], ["Zn", "2b", 0.25, 0.75, 0.4832], ["Zn", "4e", 0.25, 0.0975, 0.5092], ["Zn", "4e", 0.25, 0.5863, 0.8707], ["Sn", "2a", 0.25, 0.25, 0.6768], ["Sn", "4e", 0.25, 0.1095, 0.9781], ["Sn", "4e", 0.25, 0.5849, 0.6348]], "relaxed_in": "r²SCAN", "starting_structure": "a calculated one from the Alexandria database"}, "ground_state": {"method": "r²SCAN", "program": "dft", "energy_above_hull_meV_per_atom": 66, "magnetic_order": "none"}, "notes_on_the_results": {"notes": ["The gradients are for atoms at rest. Vzz is the tensor's principal value of largest size, in 10²¹ V/m², and η its asymmetry. C_Q is the size of eQVzz/h, for ⁶⁷Zn, which has spin 5/2 and Q = +122 mb (Stone, IAEA, INDC(NDS)-0833, 2021). A site's number counts its element's sites in the structure's order. None is given as a value, since a gradient at Zn didn't settle.", "The gradient at Zn1 didn't settle, since its Vzz of about −1.30 changes by 0.48 on a coarser mesh of k-points.", "At Zn2, Vzz = −0.89 along c and η = 0.64, so ⁶⁷Zn has C_Q = 2.61 MHz and its highest NQR line at 0.733 MHz. A coarser mesh of k-points changes it by 9%.", "At Zn3, Vzz = −1.93 at 53° to its shortest bond (to Sn) and η = 0.06, so ⁶⁷Zn has C_Q = 5.68 MHz and its highest NQR line at 1.70 MHz.", "At Zn4, Vzz = −0.91 towards a neighbouring Sn and η = 0.13, so ⁶⁷Zn has C_Q = 2.70 MHz and its highest NQR line at 0.806 MHz. A coarser mesh of k-points changes it by 13%.", "Vzz at other sites: Ca1 +1.02, Ca2 +1.02, Sn1 −4.66 (with η = 0.93, so of unsure sign), Sn2 −11.9 (with η = 0.90, so of unsure sign), Sn3 −2.17 (with η = 0.90, so of unsure sign). Vzz at Sn3 is unsure, since it changes much with the k-points.", "At another element's site that isn't called unsure, a coarser mesh of k-points may change the gradient by up to a quarter, or by 0.04 × 10²¹ V/m² where it is small.", "The remaining notes are on the crystal's structure and ground state.", "The crystal's relaxation moved far from the starting structure."]}, "run_times": {"this_property": ["r²SCAN single point with electric field gradients, 2 runs (28 atoms): 34 s (90 k-points) and 71 s (162 k-points) on 16 vCPUs (Intel Xeon)."]}}